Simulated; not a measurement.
{"material": "amorphous Ga₃₀As₆Te₆₄", "nominal_atomic_percent": {"As": 6.0, "Ga": 30.0, "Te": 64.0}, "how_its_cells_were_made": "A learned potential (a NEP) cooled 6 melts of about 100 atoms (starting temperature 1200 K) at 0.7 K/ps, under 0.3 GPa, and another, PET-MAD, annealed them. VASP, in r²SCAN+rVV10 without spin, then relaxed each glass's atoms and volume at 0 K. The melts were cooled under a load, which was chosen to bring six trial glasses near their measured densities. So fast a quench leaves more disorder than a real glass has, and the composition may really crystallise or unmix.", "cell": "Number 1 of 6. One cell's values scatter about the glass's.", "atoms_in_the_cell": {"As": 6, "Ga": 30, "Te": 64}, "structure": {"method": "A learned potential's quench, last relaxed in r²SCAN+rVV10 by our DFT code.", "cubic_cell_side_angstrom": 14.924, "positions_angstrom": {"As": [[6.61, 8.77, 14.84], [3.66, 14.34, 1.75], [10.09, 5.57, 10.81], [3.47, 5.79, 10.5], [5.95, 13.41, 1.91], [3.93, 1.84, 1.67]], "Ga": [[12.59, 13.28, 5.62], [8.44, 13.78, 13.6], [7.69, 8.65, 5.83], [1.25, 12.68, 14.41], [4.82, 7.07, 0.18], [5.68, 10.19, 8.18], [14.09, 5.93, 10.05], [0.23, 1.38, 0.22], [13.95, 6.98, 5.17], [14.26, 11.8, 11.35], [14.79, 5.1, 1.17], [11.06, 1.37, 5.57], [10.39, 10.42, 14.05], [12.38, 8.39, 1.67], [10.95, 9.79, 4.31], [8.86, 2.99, 8.61], [8.82, 1.94, 12.5], [12.2, 9.06, 11.56], [11.6, 2.53, 2.1], [4.97, 2.04, 3.88], [3.99, 10.32, 2.02], [1.34, 7.58, 2.88], [14.72, 11.26, 3.51], [1.97, 3.85, 9.97], [6.87, 5.36, 13.02], [5.26, 4.32, 6.99], [3.17, 11.73, 10.42], [8.44, 1.42, 1.55], [9.68, 11.56, 8.0], [1.01, 14.71, 9.19]], "Te": [[0.51, 5.24, 3.81], [4.77, 10.63, 14.49], [6.02, 4.78, 0.43], [3.94, 7.73, 2.64], [10.38, 7.99, 0.09], [7.25, 5.29, 8.56], [3.47, 0.86, 5.66], [13.21, 3.27, 0.07], [10.47, 14.05, 4.22], [0.06, 13.45, 4.78], [5.68, 4.48, 4.46], [11.83, 10.88, 6.54], [0.82, 7.93, 10.15], [11.64, 7.21, 3.95], [12.27, 0.13, 7.67], [7.11, 7.9, 12.42], [5.13, 11.79, 3.84], [10.79, 0.03, 1.37], [12.35, 10.96, 2.37], [14.69, 3.7, 11.26], [4.93, 1.76, 7.8], [1.44, 1.93, 2.49], [3.45, 14.11, 13.99], [14.05, 13.97, 0.08], [7.09, 12.17, 11.98], [2.76, 6.67, 13.48], [13.74, 9.8, 9.52], [1.47, 10.95, 1.48], [8.47, 9.98, 3.79], [9.33, 3.79, 2.02], [7.72, 1.33, 10.24], [3.4, 6.09, 7.67], [2.23, 1.66, 13.31], [12.92, 2.63, 4.3], [2.28, 4.58, 0.33], [1.59, 10.94, 12.42], [7.04, 0.3, 3.54], [14.72, 7.71, 0.67], [12.32, 6.49, 11.96], [14.17, 14.35, 11.05], [1.33, 4.11, 7.41], [8.78, 2.43, 6.1], [5.56, 4.18, 10.94], [5.18, 13.59, 10.69], [9.7, 9.95, 11.48], [3.01, 1.39, 10.22], [5.08, 8.89, 6.02], [6.97, 1.01, 14.29], [5.66, 12.88, 7.77], [10.7, 0.23, 13.14], [0.65, 9.12, 4.96], [2.04, 12.52, 8.23], [11.19, 3.5, 9.7], [13.02, 10.66, 13.5], [10.83, 7.25, 7.78], [8.22, 13.43, 6.93], [8.23, 9.41, 8.35], [14.81, 1.25, 7.26], [13.17, 5.65, 7.42], [10.88, 12.22, 10.25], [8.84, 11.95, 0.48], [8.81, 6.15, 6.13], [9.37, 4.44, 13.15], [4.41, 9.49, 10.28]]}}, "density": {"method": "The volume that VASP's r²SCAN+rVV10 gave after the learned potential's quench.", "known_error": "It was about 4% under the measured density in 32 chalcogenide glasses and films.", "g_per_cm3": 5.35}, "thermal_conductivity": {"method": "Calculated by the harmonic theory of Allen and Feldman, in r²SCAN+rVV10 without spin, by our plane-wave PAW DFT code. That relaxed the cell's atoms again at its volume, to 0.003 eV/Å, and found its force constants by perturbation theory, at 420 eV and Γ. They were interpolated to 4×4×4 wavevectors. The long-ranged forces of the Born charges are left out in this cell, and the levels there are smeared by 0.05 eV. A mode's diffusivity sums its couplings to the others by the heat flux, and we gave that sum's delta function a Gaussian's standard deviation of 0.32 meV, which is four spacings of the lower half of the modes. The modes have Bose–Einstein statistics, and the structure is frozen at every temperature. Anharmonicity, the long free paths of sound waves, any electrons' heat and a film's interfaces are left out.", "known_error": "It usually reads low, and it failed its check on changes. For about 35 chalcogenide glasses and films at room temperature, it gave a median of about 0.75 of the measured value, and 0.6 to 1.15 for eight in ten. Most bulk selenides read about 0.7, as did Ge₂Sb₂Te₅, the best-measured film, while one laboratory's films and two Te-rich glasses mostly read high. It followed the changes among bulk Ge–Ga–Se glasses, but among like tellurides it did worse than assuming none. Other temperatures are unchecked, and many such glasses soften or crystallise below 600 K.", "at_300_k_w_per_m_k": 0.142, "along_x_y_and_z_at_300_k_w_per_m_k": [0.152, 0.135, 0.139], "by_temperature_w_per_m_k": {"100 K": 0.132, "150 K": 0.138, "200 K": 0.14, "250 K": 0.141, "300 K": 0.142, "400 K": 0.143, "500 K": 0.143, "600 K": 0.143}, "notes_on_the_results": {"cautions": ["Its response to a field was very uneven, or off by over 10% by the program's estimate, so it was run again without the field."]}}, "run_times": ["r²SCAN+rVV10 relaxation, perturbation theory with a field and Allen–Feldman sums in our DFT code (100 atoms): 4,305 s on 16 vCPUs (AMD EPYC).", "r²SCAN+rVV10 relaxation, perturbation theory and Allen–Feldman sums in our DFT code (100 atoms): 3,800 s on 16 vCPUs (AMD EPYC)."]}